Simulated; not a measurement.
{"subject": "A step of wet etching: the Si–H bond of SiH(SiH₃)₂–H, attacked in water by F⁻, with 1 further water molecule", "context": "The cluster is a free molecule that stands for one site of silicon, with no lattice to hold it. The etchant is met in ammonium fluoride and buffered HF. Clusters and etchants are crossed systematically, so this needn't be a workable etch, and one step's rate isn't a film's etch rate.", "cluster_smiles": "[SiH3][SiH:1]([SiH3])[H:2]", "etchant_smiles": "[F-:3]", "numbered_atoms": "1 is the centre, 2 leaves it, and 3 or an atom like it attacks. Protons on N, O, S and halogens are free to move, so the names are of the starting forms.", "total_charge": -1, "method": {"search": "A learned potential (OrbMol-v2), with a correction for the solvent that we fitted to DFT, searched at random for the complexes, intermediates and saddles, with protons passing directly or by way of the other molecules. It kept only paths on which the named etchant breaks the named bond, though a water may bind the centre too, and which leave the cluster's other bonds whole. So an attack by another of the molecules, on another bond or on a capping group may be faster. Most of that search ran on a quicker network that we taught to copy the potential, which then refined the lowest. All structures are closed shells, so no path by way of radicals, or of the solid's own electrons and holes, was searched.", "structures_and_vibrations": "B3LYP-D4 in PySCF, in a C-PCM continuum of water with SMD's radii (but at least 2 Å for metals), then converged the lowest candidates, followed each saddle downhill to both its ends by relaxations in short steps, and gave the vibrations, by differences of its forces. Its basis is def2-SVP on H to F, and def2-TZVP on heavier atoms without the main groups' f functions, with diffuse functions on N, chalcogens and halogens. Every structure, vibration and energy here is from DFT or beyond. ", "energies": "Final energies are single points by PySCF, in the def2-TZVPD basis with density fitting, in SMD's continuum of water at 25 °C, with SMD18's radii for Br and I and at least 2 Å for each metal. Elements past Kr have def2's scalar-relativistic core potentials, and there is no other relativity, no spin–orbit coupling and no counterpoise correction. The second continuum is C-PCM, with 1.2 times the van der Waals radii (1.32 Å for H, and at least 2.4 Å for metals) and no surface tensions. The values in a vacuum are on the same structures. There most ions with two or more negative charges don't bind their last electrons, which only the basis holds in. CCSD(T) is a composite estimate of its basis limit in a vacuum, with ωB97M-V's solvation energy added: Hartree–Fock in quadruple zeta, MP2's correlation extrapolated from triple and quadruple zeta (both by PySCF), and Psi4's DLPNO-CCSD(T) less its local MP2 in triple zeta, with its normal cut-offs, but for a tight one on pairs and looser ones on triples. The bases are jun-cc-pV(n+d)Z for H, B to F and Al to Cl, cc-pwCVnZ for the d block, and aug-cc-pwCVnZ less its highest diffuse shell for the heavier p block, with core potentials from Cu on. The d block's outer cores and the heavier p block's d shells are correlated, and other cores are frozen. On 14 small reactions of ours, the local approximation was 0.014 eV (0.6% of their mean size) from canonical CCSD(T) on average, and at most 0.04 eV (3%), and bound every complex a little too weakly.", "charges_and_bond_orders": "Charges, Wiberg's bond orders (both in intrinsic atomic orbitals) and frontier levels are ωB97M-V's in SMD. Atoms are numbered by their lines in that point's own structure, and angles are in degrees.", "free_energies": "A free energy adds to each method's energy the zero-point and thermal terms of a rigid rotor and harmonic oscillator, with Grimme's free-rotor entropy for soft modes, at 1 mol/L. Each state is the lowest arrangement that was found for it, with no symmetry number or entropy of conformers, so values are for one bond. Changes of conformer and of hydrogen bonds, the moves of protons away from an intermediate's centre or within the reactants' and products' complexes, and a metal's uptake of water are all taken to be fast.", "barriers_and_rates": "The barrier is the largest rise in free energy along the path, from the separate reactants, their complex, or any intermediate that is reached before that rise's top. B3LYP-D4, with estimated thermal terms, judges which minima off the path are so reached. But where such a minimum seemed deep enough to raise the barrier, and its way in lay within about 30 kJ/mol of that top, ωB97M-V at 25 °C settles it for all methods. Every method's barrier is along the path that is lowest by ωB97M-V, which needn't be its own lowest. Rates are Eyring's, with no tunnelling or recrossing. The continuum is that of pure water at 25 °C at every temperature, which is a rough stand-in for a hot or concentrated bath, and its own entropy is counted in the energy. Bringing molecules together costs a gas's entropy here, so a barrier from the separate reactants probably grows too fast with temperature, by roughly 15 kJ/mol in 100 K, and these rates give no reliable activation energy."}, "known_errors": "These calculations missed their check against measurements, in every method. On 31 measured rates of molecules in water, ωB97M-V's barriers are 13 kJ/mol (17%) off on average, which is over a hundredfold in rate. It orders 49 of 53 clearly different pairs of molecules' rates rightly, but its differences are about as far off as the measured ones are large. Against 19 etch rates of Si, Ge and their compounds, each taken as one site's barrier, it's 27 kJ/mol (30%) off, and orders only 16 of 21 clear pairs rightly, so it doesn't predict selectivities. Its 22 activation energies are 30 kJ/mol (51%) too low on average. No molecule tested an oxidation, fluoride's attack on Si, or any bond of Si or Ge but Si–O, and nothing tested HfO₂, ZrO₂, a low-k film or any III–V compound but AlN. For Si–Si and Si–H bonds, ωB97M-V's barriers are 4 kJ/mol (5%) off on average against five etch rates of silicon, in baths with no oxidant. The continuum alone hydrates a small ion too weakly, so with few waters the separate reactants lie too high, by tens of kJ/mol where there are none, and the levels above them are too low. The barrier can still be much higher, with so little water to carry a proton or hydrate the group that leaves. In our own tests, three new searches in place of the one, with an earlier and less thorough way of following them up, moved 102 barriers by 4 kJ/mol (6%) on average, 13 of them by over 10, and by at most 26. Converging and vibrating the structures again in a triple-zeta basis on every atom moved 21 smaller cases' barriers by 1.2 kJ/mol (1.4%) on average, and by at most 4. The forces leave out the grid's response. Adding it, on a finer grid, moved 34 structures' free energies by 0.3 kJ/mol on average (0.4% of a typical barrier), and by at most 3.", "separate_reactants": {"about": "The zero of every level is the cluster alone at 1 mol/L, and the etchant together with its waters at 1 mol/L, each in the continuum.", "cluster": {"centre": "Si2", "centre's_charge": 0.2, "centre's_neighbours": [{"atoms": "Si2–H7", "group": "H, which leaves", "length_ang": 1.489, "bond_order": 0.96, "charge": -0.11}, {"atoms": "Si2–Si1", "group": "SiH₃", "length_ang": 2.347, "bond_order": 1.01, "charge": 0.4, "angle_from_the_leaving_atom": 110}, {"atoms": "Si2–Si3", "group": "SiH₃", "length_ang": 2.348, "bond_order": 1.01, "charge": 0.4, "angle_from_the_leaving_atom": 110}, {"atoms": "Si2–H8", "group": "H", "length_ang": 1.489, "bond_order": 0.96, "charge": -0.11, "angle_from_the_leaving_atom": 108}], "highest_filled_eV": -9.796, "lowest_empty_eV": 1.121}, "etchant_with_its_waters": {"molecules": "F⁻ + H₂O", "highest_filled_eV": -10.599}}, "mechanism": "associative: the centre takes a new group, and the bond breaks afterwards", "lowest_path_found": [{"point": "the reactants' complex", "molecules": "Si₃H₈ + F⁻ + H₂O", "free_energy_at_25_C_kJ_per_mol": {"ωB97M-V": 17.3, "PBE0-D3(BJ)": 24.7, "r²SCAN-D4": 17.0, "LC-ωPBE-D3(BJ)": 24.6, "CCSD(T)": 23.1, "ωB97M-V in C-PCM": 18.9}, "energy_without_thermal_terms_by_ωB97M-V_kJ_per_mol": -24.6, "centre": "Si2", "centre's_charge": 0.23, "centre's_neighbours": [{"atoms": "Si2–H4", "group": "H, which leaves", "length_ang": 1.489, "bond_order": 0.96, "charge": -0.12}, {"atoms": "Si2–Si1", "group": "SiH₃", "length_ang": 2.337, "bond_order": 1.0, "charge": 0.42, "angle_from_the_leaving_atom": 110}, {"atoms": "Si2–Si3", "group": "SiH₃", "length_ang": 2.336, "bond_order": 1.0, "charge": 0.42, "angle_from_the_leaving_atom": 110}, {"atoms": "Si2–H10", "group": "H", "length_ang": 1.5, "bond_order": 0.93, "charge": -0.16, "angle_from_the_leaving_atom": 105}], "imaginary_modes_counted_as_real_per_cm": ["6i"]}, {"point": "saddle 1", "what": "Between the two ends of its descents, Si2–F5 forms.", "unstable_mode_per_cm": "97i", "that_mode_mostly_changes": ["Si2–F5"], "free_energy_at_25_C_kJ_per_mol": {"ωB97M-V": 24.8, "PBE0-D3(BJ)": 30.3, "r²SCAN-D4": 24.7, "LC-ωPBE-D3(BJ)": 33.9, "CCSD(T)": 31.5, "ωB97M-V in C-PCM": 25.2}, "energy_without_thermal_terms_by_ωB97M-V_kJ_per_mol": -17.5, "centre": "Si2", "centre's_charge": 0.37, "centre's_neighbours": [{"atoms": "Si2–H4", "group": "H, which leaves", "length_ang": 1.486, "bond_order": 0.94, "charge": -0.14}, {"atoms": "Si2–Si1", "group": "SiH₃", "length_ang": 2.339, "bond_order": 0.98, "charge": 0.38, "angle_from_the_leaving_atom": 118}, {"atoms": "Si2–Si3", "group": "SiH₃", "length_ang": 2.394, "bond_order": 0.92, "charge": 0.27, "angle_from_the_leaving_atom": 99}, {"atoms": "Si2–F5", "group": "F", "length_ang": 2.22, "bond_order": 0.15, "charge": -0.74, "hydrogen_bonds_accepted": 1, "angle_from_the_leaving_atom": 82}, {"atoms": "Si2–H10", "group": "H", "length_ang": 1.486, "bond_order": 0.94, "charge": -0.14, "angle_from_the_leaving_atom": 115}]}, {"point": "intermediate 1", "what": "an adduct", "molecules": "Si₃H₈F⁻ + H₂O", "free_energy_at_25_C_kJ_per_mol": {"ωB97M-V": 9.7, "PBE0-D3(BJ)": 15.7, "r²SCAN-D4": 9.4, "LC-ωPBE-D3(BJ)": 20.9, "CCSD(T)": 15.6, "ωB97M-V in C-PCM": 8.7}, "energy_without_thermal_terms_by_ωB97M-V_kJ_per_mol": -28.9, "centre": "Si2", "centre's_charge": 0.41, "centre's_neighbours": [{"atoms": "Si2–H4", "group": "H, which leaves", "length_ang": 1.494, "bond_order": 0.91, "charge": -0.16}, {"atoms": "Si2–Si1", "group": "SiH₃", "length_ang": 2.343, "bond_order": 0.98, "charge": 0.36, "angle_from_the_leaving_atom": 121}, {"atoms": "Si2–Si3", "group": "SiH₃", "length_ang": 2.344, "bond_order": 0.98, "charge": 0.35, "angle_from_the_leaving_atom": 121}, {"atoms": "Si2–F5", "group": "F", "length_ang": 1.909, "bond_order": 0.26, "charge": -0.69, "hydrogen_bonds_accepted": 1, "angle_from_the_leaving_atom": 86}, {"atoms": "Si2–H10", "group": "H", "length_ang": 1.572, "bond_order": 0.77, "charge": -0.28, "angle_from_the_leaving_atom": 93}], "imaginary_modes_counted_as_real_per_cm": ["22i"]}, {"point": "saddle 2", "what": "Between the two ends of its descents, Si2–H4 breaks and H14 moves from O6 to H4.", "unstable_mode_per_cm": "488i", "that_mode_mostly_changes": ["O6–H14", "H4–H14"], "free_energy_at_25_C_kJ_per_mol": {"ωB97M-V": 72.1, "PBE0-D3(BJ)": 78.4, "r²SCAN-D4": 66.1, "LC-ωPBE-D3(BJ)": 83.2, "CCSD(T)": 78.0, "ωB97M-V in C-PCM": 88.8}, "energy_without_thermal_terms_by_ωB97M-V_kJ_per_mol": 58.2, "centre": "Si2", "centre's_charge": 0.7, "centre's_neighbours": [{"atoms": "Si2–H4", "group": "H₂, which leaves", "length_ang": 2.447, "bond_order": 0.06, "charge": -0.15}, {"atoms": "Si2–Si1", "group": "SiH₃", "length_ang": 2.354, "bond_order": 0.97, "charge": 0.37, "angle_from_the_leaving_atom": 74}, {"atoms": "Si2–Si3", "group": "SiH₃", "length_ang": 2.356, "bond_order": 0.97, "charge": 0.36, "angle_from_the_leaving_atom": 70}, {"atoms": "Si2–F5", "group": "F", "length_ang": 1.661, "bond_order": 0.56, "charge": -0.61, "hydrogen_bonds_accepted": 0, "angle_from_the_leaving_atom": 176}, {"atoms": "Si2–H10", "group": "H", "length_ang": 1.483, "bond_order": 0.93, "charge": -0.14, "angle_from_the_leaving_atom": 80}], "other_changing_bonds": [{"atoms": "H4–H14", "length_ang": 0.851, "bond_order": 0.8}, {"atoms": "O6–H14", "length_ang": 1.73, "bond_order": 0.13}], "other_imaginary_modes_counted_as_real_per_cm": ["85i"]}, {"point": "the products' complex", "molecules": "Si₃H₈OF⁻ + H₂", "free_energy_at_25_C_kJ_per_mol": {"ωB97M-V": -39.0, "PBE0-D3(BJ)": -20.9, "r²SCAN-D4": -36.4, "LC-ωPBE-D3(BJ)": -25.1, "CCSD(T)": -30.7, "ωB97M-V in C-PCM": -41.2}, "energy_without_thermal_terms_by_ωB97M-V_kJ_per_mol": -67.1, "centre": "Si2", "centre's_charge": 0.81, "centre's_neighbours": [{"atoms": "Si2–H4", "group": "H₂, which leaves", "length_ang": 3.608, "bond_order": 0, "charge": 0.0}, {"atoms": "Si2–Si1", "group": "SiH₃", "length_ang": 2.358, "bond_order": 0.93, "charge": 0.3}, {"atoms": "Si2–Si3", "group": "SiH₃", "length_ang": 2.358, "bond_order": 0.93, "charge": 0.3}, {"atoms": "Si2–F5", "group": "F", "length_ang": 1.874, "bond_order": 0.34, "charge": -0.71, "hydrogen_bonds_accepted": 0}, {"atoms": "Si2–O6", "group": "OH", "length_ang": 1.794, "bond_order": 0.54, "charge": -0.98, "hydrogen_bonds_accepted": 0}, {"atoms": "Si2–H10", "group": "H", "length_ang": 1.491, "bond_order": 0.9, "charge": -0.19}]}], "barrier": {"at_25_C_kJ_per_mol": {"ωB97M-V": 72.1, "PBE0-D3(BJ)": 78.4, "r²SCAN-D4": 66.1, "LC-ωPBE-D3(BJ)": 83.2, "CCSD(T)": 78.0, "ωB97M-V in C-PCM": 88.8}, "range_over_the_methods_kJ_per_mol": 22.7, "that_range_as_percent_of_ωB97M-V's_barrier": 31, "by_ωB97M-V_it_runs": "from the separate reactants to saddle 2", "its_parts_by_ωB97M-V_kJ_per_mol": {"energy_in_a_vacuum": 20.5, "the_continuum": 37.7, "zero_point_energy": -20.9, "thermal_enthalpy": 4.5, "minus_T_times_entropy": 30.3}, "the_same_rise_by_the_structures'_B3LYP-D4_kJ_per_mol": 88.5}, "rates": [{"celsius": 25, "barrier_by_ωB97M-V_kJ_per_mol": 72.1, "log10_of_the_rate_per_second_with_1_mol_per_L_of_etchant": {"ωB97M-V": 0.2, "PBE0-D3(BJ)": -0.9, "r²SCAN-D4": 1.2, "LC-ωPBE-D3(BJ)": -1.8, "CCSD(T)": -0.9, "ωB97M-V in C-PCM": -2.8}, "log10_of_the_dilute_rate_constant_from_the_separate_reactants_by_ωB97M-V_L_per_mol_s": 0.2}, {"celsius": 80, "barrier_by_ωB97M-V_kJ_per_mol": 78.2, "log10_of_the_rate_per_second_with_1_mol_per_L_of_etchant": {"ωB97M-V": 1.3, "PBE0-D3(BJ)": 0.4, "r²SCAN-D4": 2.2, "LC-ωPBE-D3(BJ)": -0.3, "CCSD(T)": 0.4, "ωB97M-V in C-PCM": -1.2}}], "net_reaction": {"about": "That bond's reaction with the neutral reagent, between separate molecules in the continuum with no explicit water, each at 1 mol/L but for water, which is pure. Against eight measured equilibria, ωB97M-V's net reactions are 28 kJ/mol (109%) too favourable for the four in which HF replaces a borate's OH, and 6 (47%) off on average for the rest. Against the NBS tables (Wagman et al., J. Phys. Chem. Ref. Data 11, Suppl. 2, 1982), ωB97M-V in SMD hydrates a lone HF 14 kJ/mol (43%) too weakly, and a water 4 kJ/mol (16%) too strongly, which by itself makes the side with HF too high.", "smiles": "F + [SiH3][SiH2][SiH3] >> F[SiH]([SiH3])[SiH3] + [H][H]", "free_energy_at_25_C_kJ_per_mol": {"ωB97M-V": -73.3, "PBE0-D3(BJ)": -63.7, "r²SCAN-D4": -78.0, "LC-ωPBE-D3(BJ)": -67.9, "CCSD(T)": -70.8, "ωB97M-V in C-PCM": -77.9}, "energy_without_thermal_terms_by_ωB97M-V_kJ_per_mol": -69.1}, "starts_in_the_search": 10409, "series": ["Si–H, with H or SiH₃ on the centre, in which what changes is the number of SiH₃ groups on the centre", "MH–H with two M′H₃ groups, in which what changes is the elements M and M′", "SiH(SiH₃)₂–H with each etchant"], "structures_ang": {"the separate cluster": ["Si 0.111 -1.782 0.814", "Si -0.860 0.305 0.353", "Si 0.521 1.559 -1.073", "H 0.327 -2.533 -0.451", "H 1.427 -1.596 1.481", "H -0.759 -2.597 1.703", "H -2.189 0.105 -0.289", "H -1.071 1.049 1.626", "H -0.070 2.893 -1.359", "H 0.709 0.839 -2.360", "H 1.854 1.757 -0.445"], "the reactants' complex": ["Si -0.532 -1.276 1.742", "Si -1.125 -0.281 -0.289", "Si -0.527 1.975 -0.365", "H -0.512 -1.021 -1.426", "F 1.482 0.169 0.337", "O 2.513 -0.743 -1.767", "H 0.546 -2.286 1.588", "H -0.123 -0.271 2.756", "H -1.696 -2.005 2.337", "H -2.604 -0.418 -0.498", "H -1.697 2.817 -0.773", "H 0.535 2.258 -1.365", "H -0.110 2.492 0.964", "H 1.770 -1.030 -2.318", "H 2.081 -0.379 -0.922"], "saddle 1": ["Si -0.938 -0.198 1.280", "Si 0.679 -0.433 -0.394", "Si 2.555 0.678 0.594", "H 0.527 0.390 -1.621", "F -1.086 -1.464 -1.261", "O -2.848 0.127 -2.243", "H -0.433 0.550 2.471", "H -1.401 -1.522 1.780", "H -2.128 0.548 0.788", "H 1.274 -1.779 -0.598", "H 2.980 0.060 1.890", "H 3.793 0.705 -0.250", "H 2.276 2.113 0.923", "H -2.159 -0.489 -1.850", "H -3.092 0.713 -1.512"], "intermediate 1": ["Si -2.269 -0.313 1.191", "Si -0.635 -0.453 -0.483", "Si 0.654 1.460 -0.900", "H -0.398 -1.721 -1.237", "F 0.645 -1.115 0.770", "O 3.210 -1.326 0.126", "H -2.865 1.057 1.183", "H -1.841 -0.583 2.595", "H -3.399 -1.250 0.912", "H -1.690 0.066 -1.526", "H 1.867 1.670 -0.055", "H 1.124 1.487 -2.318", "H -0.199 2.675 -0.730", "H 3.539 -0.415 0.102", "H 2.256 -1.238 0.369"], "saddle 2": ["Si -0.031 1.419 1.524", "Si -0.308 -0.818 0.843", "Si -1.782 -1.130 -0.969", "H 0.545 0.365 -1.121", "F -1.000 -1.608 2.130", "O 3.117 0.570 -1.043", "H -0.578 1.594 2.898", "H -0.763 2.331 0.609", "H 1.404 1.802 1.538", "H 0.981 -1.525 0.652", "H -1.118 -1.858 -2.081", "H -2.269 0.179 -1.476", "H -2.958 -1.927 -0.522", "H 1.394 0.412 -1.081", "H 3.365 0.194 -1.901"], "the products' complex": ["Si -1.768 -0.986 0.377", "Si 0.082 0.273 1.118", "Si 1.183 1.620 -0.474", "H 0.781 -1.512 -1.939", "F -1.150 1.683 1.186", "O 1.284 -1.058 1.179", "H -2.372 -0.401 -0.858", "H -2.867 -1.003 1.391", "H -1.484 -2.419 0.059", "H 0.293 0.508 2.575", "H 0.290 1.966 -1.620", "H 2.412 1.019 -1.075", "H 1.612 2.929 0.110", "H 0.274 -1.126 -2.355", "H 1.430 -1.492 0.326"]}, "run_times": ["search by a learned potential (OrbMol-v2) plus a model of solvation, 3 runs (11 to 15 atoms): 21 to 1,290 s each on 16 vCPUs (AMD EPYC).", "convergence of saddles, with the descents to their ends, by B3LYP-D4 in C-PCM water, in PySCF, 3 runs (15 atoms): 235 to 368 s each on 4 vCPUs (AMD EPYC, Intel Xeon).", "relaxation of the lowest candidates by B3LYP-D4 in C-PCM water, in PySCF, 8 runs (2 to 15 atoms): 12 to 247 s each on 4 vCPUs (AMD EPYC, Intel Xeon).", "vibrations by B3LYP-D4 in C-PCM water, in PySCF, 5 runs (15 atoms): 76 to 97 s each on 16 vCPUs (AMD EPYC).", "vibrations by B3LYP-D4 in C-PCM water, in PySCF, 5 runs (2 to 11 atoms): 4 to 182 s each on 4 vCPUs (AMD EPYC).", "search by a learned potential (OrbMol-v2) plus a model of solvation, 3 runs (2 to 4 atoms): 11 to 13 s each on 4 vCPUs (AMD EPYC).", "def2-TZVPD single points in PySCF, in four functionals in SMD water, and in ωB97M-V also in C-PCM and a vacuum, 10 runs (2 to 15 atoms): 5 to 222 s each on 4 vCPUs (AMD EPYC, Intel Xeon)."]}